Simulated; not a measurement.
{"formula": "Au2Ga2Se3S", "space_group": "C2", "property": "refractive index and optical absorption", "method": {"name": "r²SCAN by independent particles, moved to HSE06's gap, without excitons, local fields, phonons or spin–orbit coupling", "program": "dft", "known_error": "In our tests on 54 crystals with direct gaps over 1.2 eV, it missed the refractive index measured below the gap by 3% on average, while Abbe numbers were about a quarter too high, and absorption near the edge was often only half the measured."}, "notes": ["If p, d or f levels of Au form a band edge, spin–orbit coupling mixes them, which can shrink the spread between polarisations.", "The onsets share the error of HSE06's gap. In our tests on 150 semiconductors to which it gave 1 to 4 eV, HSE06 missed the measured gap by 0.3 eV on average, and was up to about 1 eV too narrow in ionic ones.", "The remaining notes are on the crystal's structure and ground state.", "The gap in r²SCAN is typically 20 to 30% too narrow, by our tests.", "With spin–orbit coupling a gap in r²SCAN is usually too narrow, so it needn't be nearer the real one than the gap without."], "caution": "The crystal's structure or ground state is in some doubt; see the notes after the results.", "structure": {"cell": {"a": 12.291, "b": 5.989, "c": 6.057, "beta": 120.6}, "sites": [["Au", "4c", 0.1301, 0, 0.7077], ["Ga", "4c", 0.1242, 0.4964, 0.3538], ["Se", "2a", 0, 0.7349, 0], ["Se", "4c", 0.2721, 0.6983, 0.7489], ["S", "2b", 0, 0.3125, 0.5]], "relaxed_in": "r²SCAN", "starting_structure": "a calculated one from the Open Quantum Materials Database"}, "values": {"refractive_index_at_long_wavelengths": 2.76, "electronic_permittivity": 7.64, "refractive_index_at_589_nm": 3.06, "refractive_index_at_589_nm_by_polarisation": {"at 4° from a": 3.02, "along b": 3.06, "nearly perpendicular to the ab plane": 3.11}, "birefringence_at_long_wavelengths": 0.067, "birefringence_at_589_nm": 0.081, "abbe_number": null, "onset_of_direct_absorption_at_1_per_μm_eV": 2.46, "onset_above_band_gap_eV": 0.18, "onset_of_direct_absorption_at_10_per_μm_eV": 2.92, "direct_absorption_at_589_nm_per_μm": 0, "efficiency_of_an_ideal_solar_cell_0.5_μm_thick_by_direct_absorption_percent": 12.5}, "ground_state": {"method": "r²SCAN", "program": "dft", "energy_above_hull_meV_per_atom": 71, "magnetic_order": "none"}, "notes_on_the_results": {"notes": ["Every transition is moved up by 0.54 eV, which makes the least direct gap 2.36 eV, as in HSE06. The band gap in HSE06 is 2.28 eV, and without phonons nothing is absorbed between the two.", "The transition across r²SCAN's least direct gap, at Γ, is allowed: its Kane energy 2|p|²/m is 1.43 eV, as a mean over polarisations.", "Some polarisation reaches 1 per μm at 2.37 eV, and at 2.66 eV all of them do, a spread of 0.29 eV. The first polarisation lies at 46° from a and the last along b, 90° apart.", "Up to 9 eV, the mean ε₂, smoothed by 0.1 eV, has peaks of 7.4 at 3.4 eV and 10 at 4.8 eV.", "The mean index rises by 0.3690 from 656 to 486 nm, for an Abbe number of 5.6, which doesn't count, since the crystal absorbs at or near those wavelengths.", "Sunlight (AM1.5G) offers 9.3 mA/cm² above the band gap of 2.28 eV, of which a film 500 nm thick on a mirror, with no reflection at its front, absorbs 6.9 by direct transitions. With only the radiative loss of a perfect absorber with that gap, a film's efficiency would be 12.5%.", "Spin–orbit coupling, which is left out, narrows the band gap by 0.13 eV, but hardly changes the least direct one.", "The remaining notes are on the crystal's structure and ground state.", "The crystal's relaxation moved far from the starting structure."]}, "run_times": {"this_property": ["HSE06 single point with band energies (8 atoms, 60 k-points, bands at 6 k-points): 26 s on 16 vCPUs (AMD EPYC).", "r²SCAN single point with independent-particle optics (8 atoms, 96 k-points, 48-point k-mesh for the optics, 95 bands, k·p interpolation between the k-points): 47 s on 4 vCPUs (AMD EPYC).", "r²SCAN single point with independent-particle optics (8 atoms, 96 k-points, 1 k-point for the optics, 15 empty bands): 21 s on 4 vCPUs (AMD EPYC).", "Together these used 11 vCPU-minutes."]}}